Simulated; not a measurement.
{"formula": "C4H12CuN2O6", "space_group": "C2/c", "property": "magnetic ground state among collinear orders", "method": {"name": "r²SCAN+rVV10", "program": "dft", "known_error": "On insulators without a U in our tests, it told rightly whether a magnet has a net moment or is an antiferromagnet in 124 of 135, missed measured ordered moments by 0.4 μB on average, and gave an order to 9 of 22 that really have none. Its competing phases and elements may have used any of our builds. Put on one zero, their energies agreed within 0.13 meV per atom in nine of ten, but about one magnetic run in fifty ended in another state."}, "notes": ["The moments are spins alone, and a site's is that within a sphere whose radius is about 0.4 of its atom's shortest bond.", "A label such as O2 counts that element's sites, in the structure's order.", "r²SCAN binds monovalent Cu in oxides too weakly against divalent Cu and the metal, by about 0.1 eV for each Cu atom in our test against measurement. So it makes Cu₂O unstable against CuO and Cu, though the real one is stable.", "Without a U, the gap in r²SCAN+rVV10 of a compound with moments on an open d shell can be several times too narrow."], "caution": "Some of these results are doubtful; see the notes after them.", "values": {"magnetic_order": "antiferromagnetic", "kind_of_order_is_decided_in_this_method": true, "net_moment_μB_per_formula_unit": 0.0, "site_moments_μB": {"Cu": [0.67, -0.67], "O2": [0.05, -0.05]}, "list_of_orders": [{"order": "the ground state's order (spins opposed in none of the Cu–Cu pairs at 5.43 Å, none at 6.27 Å, all at 7.14 Å and all at 7.44 Å)", "energy_meV_per_magnetic_atom": -1.2}, {"order": "spins opposed in none of the Cu–Cu pairs at 5.43 Å, half at 6.27 Å, half at 7.14 Å and all at 7.44 Å", "energy_meV_per_magnetic_atom": -0.9}, {"order": "spins opposed in all of the Cu–Cu pairs at 5.43 Å, half at 6.27 Å, all at 7.14 Å and half at 7.44 Å", "energy_meV_per_magnetic_atom": -0.9}, {"order": "spins opposed in none of the Cu–Cu pairs at 5.43 Å, all at 6.27 Å, all at 7.14 Å and none at 7.44 Å", "energy_meV_per_magnetic_atom": -0.6}, {"order": "parallel spins", "energy_meV_per_magnetic_atom": 0}]}, "structure": {"cell": {"a": 13.846, "b": 5.43, "c": 11.295, "beta": 111.67}, "sites": [["N", "8f", 0.1243, 0.0823, 0.8854], ["H", "8f", 0.0409, 0.2875, 0.1381], ["H", "8f", 0.0581, 0.1404, 0.8967], ["H", "8f", 0.1157, 0.114, 0.7931], ["H", "8f", 0.1503, 0.0152, 0.1363], ["H", "8f", 0.1335, 0.1018, 0.4044], ["H", "8f", 0.1409, 0.4249, 0.2688], ["Cu", "4c", 0.25, 0.25, 0], ["C", "8f", 0.1212, 0.3549, 0.1719], ["C", "8f", 0.1227, 0.4274, 0.5882], ["O", "8f", 0.0774, 0.2346, 0.6029], ["O", "8f", 0.1657, 0.4458, 0.5077], ["O", "8f", 0.191, 0.1663, 0.1702]], "relaxed_in": "r²SCAN+rVV10", "starting_structure": "a measured one from the Crystallography Open Database"}, "ground_state": {"method": "r²SCAN+rVV10", "program": "dft", "energy_above_hull_meV_per_atom": 125}, "notes_on_the_results": {"notes": ["By their coarse meshes of k-points, the list's energies can be several meV off.", "Its volume ends 7% smaller than in the measured structure from which it began. The calculation leaves out thermal and zero-point expansion.", "Spins are parallel out to 6.27 Å, and opposed in all of the Cu–Cu pairs at 7.14 Å and in all at 7.44 Å. The spins form alternating (100) layers, 6.4 Å apart.", "This is the lowest state found from nine collinear starts. The list's distances and energies, per Cu, are from rougher runs with fewer k-points, on the structure relaxed from parallel spins. With the full k-points, and relaxed only where that promised a gain, this state lies 1.2 meV per Cu below parallel spins. Relaxing this order promised next to no gain, so its structure is the one to which the parallel start relaxed. The list leaves out further states, from −0.6 up."]}}